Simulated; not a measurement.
{"formula": "LaPO4", "space_group": "I4_1/amd", "property": "elastic stiffness", "method": {"name": "r²SCAN, from the stresses under strains of about 1% with the atoms relaxed, at 0 K", "program": "dft", "known_error": "In our tests of r²SCAN on semiconductors and insulators without moments, the bulk modulus was typically 6% from the measured one (167 crystals), and the shear modulus 4%, mostly too high (57)."}, "notes": ["The constants are the independent ones, in Voigt's notation, with x along a and y in the plane of a and b.", "The first three moduli are a polycrystal's, as Hill's means of Reuss's and Voigt's bounds, and they give the sound speeds and the Debye temperature. The hydrostatic bulk modulus is a single crystal's, in the limit of zero pressure. The minimum conductivity is Cahill's estimate of what vibrations alone would carry in the same solid fully disordered, at high temperature, and isn't the crystal's.", "An elastically stable crystal can still have unstable vibrations.", "The remaining notes are on the crystal's structure and ground state.", "The gap in r²SCAN is typically 20 to 30% too narrow, by our tests."], "caution": "Some of these results are doubtful; see the notes after them.", "values": {"bulk_modulus_GPa": 124, "shear_modulus_GPa": 36.0, "young_modulus_GPa": 98.4, "poisson_ratio": 0.37, "elastically_stable": true, "elastic_constants_GPa": {"C11": 214, "C12": 27.0, "C13": 92.0, "C33": 320, "C44": 47.5, "C66": 4.1}, "density_g_per_cm3": 4.69, "hydrostatic_bulk_modulus_GPa": 118, "bulk_modulus_bounds_GPa": [118, 130], "shear_modulus_bounds_GPa": [16.3, 55.7], "universal_anisotropy_index": 12, "bulk_over_shear_modulus": 3.44, "young_moduli_along_x_y_z_GPa": [188, 188, 250], "linear_compressibilities_along_x_y_z_per_TPa": [3.78, 3.78, 0.95], "longitudinal_sound_speed_km_per_s": 6.05, "transverse_sound_speed_km_per_s": 2.77, "mean_sound_speed_km_per_s": 3.12, "debye_temperature_K": 387, "minimum_lattice_thermal_conductivity_W_per_m_K": 1.1}, "measured": ["Measured on LaPO4 (monazite, P21/c): Poisson's ratio 0.28.", "Measured on LaPO4 (P21/c): Young's modulus 151 GPa (polycrystal).", "Measured on LaPO4 (monazite, P21/c): Young's modulus 133 GPa.", "Measured on LaPO4 (P21/c): Young's modulus 133 GPa (polycrystal).", "Measured on LaPO4 (P21/c): bulk modulus 117 GPa (polycrystal).", "Measured on LaPO4 (monazite, P21/c): bulk modulus 99 GPa.", "Measured on LaPO4 (monazite, P21/c): density 5.08 g/cm³ (calculated from cell).", "Measured on LaPO4 (P21/c): shear modulus 51 GPa (polycrystal).", "Measured on LaPO4 (P21/c): shear modulus 58 GPa (polycrystal)."], "structure": {"origin_choice": 2, "cell": {"a": 7.233, "c": 6.326}, "sites": [["La", "4a", 0, 0.75, 0.125], ["P", "4b", 0, 0.25, 0.375], ["O", "16h", 0, 0.0811, 0.2255]], "relaxed_in": "r²SCAN", "starting_structure": "a calculated one from the Open Quantum Materials Database"}, "ground_state": {"method": "r²SCAN", "program": "dft", "energy_above_hull_meV_per_atom": 42, "magnetic_order": "none"}, "notes_on_the_results": {"notes": ["The crystal is so anisotropic that its polycrystal's shear modulus, and what follows from that, is only a rough guide.", "The remaining notes are on the crystal's structure and ground state.", "The crystal lies 42 meV per atom above another structure of this formula, a measured one (COD 9001647) in space group P2_1/c."]}, "run_times": {"this_property": ["r²SCAN relaxation in a fixed cell for the elastic constants, 4 runs (12 atoms, 5×5×5 k-mesh): from 6 s (6 steps) to 11 s (4 steps) on 16 vCPUs, summing to 30 s."]}}